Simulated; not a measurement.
{"formula": "C10H12CuN4O6", "space_group": "P-1", "property": "relaxed structure and formation energy", "method": {"name": "r²SCAN+rVV10", "program": "dft", "known_error": "On molecular and organic crystals with hydrogen in our tests, none with a Hubbard U, it put 14 formation energies 0.1 eV per atom below their measured enthalpies, and made volumes 5% too small, on average. Its competing phases and elements may have used any of our builds. Put on one zero, their energies agreed within 0.13 meV per atom in nine of ten, but about one magnetic run in fifty ended in another state."}, "notes": ["The hull is built from a list of measured and predicted phases of these elements, in the same method. Most of those were relaxed by a learned potential and then loosely by DFT, which in a few left the potential's cell as it was.", "In our tests the cohesive energies of 22 transition metals missed by 0.4 eV per atom on average, and a compound carries its elements' errors in proportion.", "The formation energy leaves out zero-point energy, which matters with so much hydrogen, and in our tests those of compounds rich in N–H bonds lay 0.06 to 0.19 eV per atom below their measured enthalpies.", "The cohesive energy is relative to free atoms, and not to free molecules.", "An organic compound can lie far above the hull and still keep, since its bonds change only over high barriers.", "The groups are judged by their atoms' distances, and leave out bonds to metals.", "A label such as C1 counts that element's sites, in the structure's order.", "The formation energy is relative to fcc Cu, graphite, O₂ molecules, N₂ molecules and H₂ molecules.", "Our list of phases has no other structure of this formula, so none was compared.", "r²SCAN binds monovalent Cu in oxides too weakly against divalent Cu and the metal, by about 0.1 eV for each Cu atom in our test against measurement. So it makes Cu₂O unstable against CuO and Cu, though the real one is stable.", "Without a U, the gap in r²SCAN+rVV10 of a compound with moments on an open d shell can be several times too narrow.", "r²SCAN+rVV10 can choose the wrong magnetic order, or give one to a crystal that really has none."], "caution": "Some of these results are doubtful; see the notes after them.", "structure": {"cell": {"a": 7.794, "b": 9.056, "c": 9.088, "alpha": 72.28, "beta": 75.11, "gamma": 83.19}, "sites": [["Cu", "2i", 0.1413, 0.237, 0.0356], ["C", "2i", 0.018, 0.4744, 0.7771], ["C", "2i", 0.0428, 0.7569, 0.6431], ["C", "2i", 0.0571, 0.3829, 0.335], ["C", "2i", 0.0788, 0.6744, 0.1866], ["C", "2i", 0.1376, 0.9492, 0.693], ["C", "2i", 0.2152, 0.4315, 0.7173], ["C", "2i", 0.225, 0.9498, 0.5418], ["C", "2i", 0.2489, 0.354, 0.2622], ["C", "2i", 0.4848, 0.2947, 0.098], ["C", "2i", 0.4592, 0.6632, 0.7908], ["O", "2i", 0.045, 0.7853, 0.0682], ["O", "2i", 0.176, 0.6844, 0.2702], ["O", "2i", 0.2624, 0.0061, 0.0312], ["O", "2i", 0.2874, 0.3345, 0.8217], ["O", "2i", 0.29, 0.4876, 0.577], ["O", "2i", 0.4727, 0.9038, 0.2367], ["N", "2i", 0.0247, 0.8281, 0.7549], ["N", "2i", 0.1633, 0.8278, 0.5133], ["N", "2i", 0.3023, 0.3054, 0.133], ["N", "2i", 0.3908, 0.3742, 0.3113], ["H", "2i", 0.0049, 0.4986, 0.8906], ["H", "2i", 0.0434, 0.403, 0.4498], ["H", "2i", 0.1481, 0.0255, 0.7608], ["H", "2i", 0.2007, 0.7937, 0.4121], ["H", "2i", 0.1762, 0.9289, 0.0446], ["H", "2i", 0.326, 0.0212, 0.454], ["H", "2i", 0.3272, 0.9601, 0.1166], ["H", "2i", 0.3845, 0.4179, 0.4045], ["H", "2i", 0.3282, 0.6581, 0.7752], ["H", "2i", 0.4285, 0.0435, 0.8465], ["H", "2i", 0.4392, 0.7408, 1.0036], ["H", "2i", 0.4863, 0.2043, 0.751]], "relaxed_in": "r²SCAN+rVV10", "before_relaxation": {"source": "a measured one from the Crystallography Open Database", "space_group": "P-1", "cell": {"a": 8.083, "b": 9.135, "c": 9.182, "alpha": 71.99, "beta": 75.6, "gamma": 83.33}, "sites": [["Cu", "2i", 0.1343, 0.2347, 0.0398], ["C", "2i", 0.0209, 0.4726, 0.7794], ["C", "2i", 0.0478, 0.7541, 0.6455], ["C", "2i", 0.0497, 0.3844, 0.3332], ["C", "2i", 0.0728, 0.6745, 0.1855], ["C", "2i", 0.1395, 0.945, 0.6903], ["C", "2i", 0.209, 0.4286, 0.7249], ["C", "2i", 0.2226, 0.9455, 0.5439], ["C", "2i", 0.2344, 0.3528, 0.2655], ["C", "2i", 0.4639, 0.2912, 0.1138], ["C", "2i", 0.4882, 0.6643, 0.7776], ["O", "2i", 0.045, 0.7838, 0.0662], ["O", "2i", 0.1634, 0.6832, 0.2719], ["O", "2i", 0.2563, 0.0076, 0.0367], ["O", "2i", 0.277, 0.334, 0.8306], ["O", "2i", 0.2836, 0.4824, 0.5869], ["O", "2i", 0.4725, 0.8908, 0.2421], ["N", "2i", 0.0292, 0.8251, 0.7548], ["N", "2i", 0.1628, 0.8241, 0.5171], ["N", "2i", 0.2876, 0.3021, 0.1425], ["N", "2i", 0.368, 0.3749, 0.3173], ["H", "2i", 0.0078, 0.4956, 0.882], ["H", "2i", 0.0385, 0.4015, 0.43], ["H", "2i", 0.1528, 0.009, 0.736], ["H", "2i", 0.1908, 0.8001, 0.44], ["H", "2i", 0.1967, 0.9374, 0.0424], ["H", "2i", 0.302, 0.012, 0.477], ["H", "2i", 0.3399, 0.9461, 0.088], ["H", "2i", 0.3636, 0.405, 0.388], ["H", "2i", 0.385, 0.6611, 0.7695], ["H", "2i", 0.4115, 0.0601, 0.8458], ["H", "2i", 0.465, 0.741, 0.965], ["H", "2i", 0.4847, 0.2167, 0.7659]]}}, "values": {"formation_energy_eV_per_atom": -0.462, "energy_above_hull_meV_per_atom": 160, "cohesive_energy_eV_per_atom": 4.87, "band_gap_eV": 1.95, "gap_is_direct": false, "least_direct_gap_eV": 1.96, "density_g_per_cm3": 1.96, "volume_Å3_per_atom": 8.94, "magnetic_order": "antiferromagnetic", "kind_of_order_is_decided_in_this_method": false, "net_moment_μB_per_formula_unit": 0.0, "covalent_groups_of_non_metals_per_formula_unit": {"C10H8N4O4": 1, "H2O": 2}, "dimensions_of_bonding": 0, "is_polar": false, "nearest_neighbours_Å": {"O–H": 0.97, "N–H": 1.02, "C–H": 1.07, "C–O": 1.23, "C–N": 1.33, "Cu–N": 1.96}, "neighbours": {"Cu": "2 N at 1.96 and 1.97 Å and 3 O (2 at 1.98 and 1 at 2.20 Å) [CuN₂O₃ square pyramid]", "C1 and C3": "1 H at 1.09 to 1.10 Å and 3 C at 1.50 to 1.54 Å", "C2 and C8": "2 N at 1.33 to 1.34 Å (110° apart) and 1 C at 1.50 Å", "C4 and C6": "2 O at 1.23 to 1.29 Å (124 to 125° apart) and 1 C at 1.53 to 1.54 Å", "C5, C7, C9 and C10": "1 H at 1.07 to 1.08 Å, 1 C at 1.36 to 1.37 Å and 1 N at 1.37 to 1.38 Å (C–C–N 106 to 109°)", "O1 and O4": "1 C at 1.28 to 1.29 Å and 1 Cu at 1.98 Å (C–O–Cu 120°)", "O2 and O5": "1 C at 1.23 Å", "O3": "2 H at 0.99 Å (105° apart) and 1 Cu at 2.20 Å", "O6": "2 H at 0.97 and 0.98 Å (101° apart)", "N1 and N3": "2 C at 1.33 to 1.38 Å (107° apart) and 1 Cu at 1.96 to 1.97 Å", "N2 and N4": "1 H at 1.02 to 1.03 Å and 2 C at 1.34 to 1.37 Å (C–N–C 108 to 109°)", "H1, H2, H3, H6, H9 and H11": "1 C at 1.07 to 1.10 Å", "H4 and H8": "1 N at 1.02 to 1.03 Å, facing 1 O at 1.82 to 1.90 Å (N–H···O 155 to 160°)", "H5 and H7": "1 O at 0.99 Å, facing 1 O at 1.68 to 1.70 Å (O–H···O 168 to 175°)", "H10 and H12": "1 O at 0.97 to 0.98 Å, facing 1 O at 1.80 to 1.93 Å (O–H···O 143 to 157°)"}, "lowest_mixture_of_other_formulas": [{"formula": "NH4HCO3", "space_group": "Pccn", "share_of_atoms": 0.455, "formation_energy_eV_per_atom": -0.965, "structure_is_from": "the Materials Project"}, {"formula": "NH4CH2O2N", "space_group": "Ibam", "share_of_atoms": 0.25, "formation_energy_eV_per_atom": -0.731, "structure_is_from": "the Materials Project"}, {"formula": "C", "share_of_atoms": 0.235}, {"formula": "N2", "space_group": "P4_2/mnm", "share_of_atoms": 0.03, "formation_energy_eV_per_atom": -0.047, "structure_is_from": "the Materials Project"}, {"formula": "Cu", "share_of_atoms": 0.03}], "energy_above_that_mixture_meV_per_atom": 160}, "measured": ["The calculation began from the structure of COD 4309041 (Inorganic Chemistry, 2005, doi:10.1021/ic048234x)."], "notes_on_the_results": {"notes": ["DFT reaches this structure both by itself and after a learned potential has taken the relaxation's first steps. No distortion of lower symmetry was looked for, except any that an order of spins or orbitals brings, so the crystal may be unstable against one.", "The lowest orders that were compared lie within 1 meV per magnetic atom of each other, so in this method the crystal would order only below about 10 K, if at all, unless other pairs of spins couple more strongly.", "Its volume ends 5% smaller than in the measured structure from which it began. The calculation leaves out thermal and zero-point expansion.", "The strongest bonds, judged by their lengths, form separate Cu₂C₂₀O₁₀N₈H₂₀ and H₂O groups, and the shortest contact between those is O–H at 1.68 Å. That joins two of one kind of part, and not parts of different kinds. Between atoms other than H it is O–O at 2.66 Å.", "The magnetic order is undecided, since the lowest states are too close to rank with confidence.", "The gap depends on the order: in r²SCAN+rVV10 and on the same k-points, another state, with a net moment of 1.0 μB per formula unit, has a gap that is 0.07 eV narrower.", "The band gap is indirect, from the zone-boundary point k = (0.5, 0, 0) to the zone-boundary point k = (0.5, 0, 0.5). The least direct gap lies at the zone-boundary point k = (0.5, 0.5, 0.5). Here k is in the reciprocal axes of the conventional cell."]}, "run_times": {"relaxation_and_ground_state": ["The learned potential PET-MAD, first guess at the structure, which DFT may not use (66 atoms): 43 s on 4 vCPUs (Intel Xeon).", "r²SCAN+rVV10 single point, 24 runs: from 13 s (66 atoms, 12 k-points, light settings) to 45 s (66 atoms, 16 k-points, spin-polarised, light settings) on 16 vCPUs, summing to 9.2 min.", "r²SCAN+rVV10 relaxation, 4 runs (66 atoms, spin-polarised): from 90 s (12 k-points, 13 steps) to 3.8 min (75 k-points, 2 steps) on 16 vCPUs (Intel Xeon), summing to 10 min.", "r²SCAN+rVV10 single point with band energies, 2 runs (66 atoms, 75 k-points, spin-polarised): 4.2 min (bands at 78 k-points) and 5.0 min (bands at 73 k-points) on 16 vCPUs (Intel Xeon).", "Together these used 7.6 vCPU-hours."]}}